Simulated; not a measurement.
{"formula": "ZrN", "space_group": "Fm-3m", "property": "dilute substitutional solute", "of": {"solute": "Se"}, "method": {"name": "r²SCAN supercell, relaxed in a fixed cell and corrected for its strain", "program": "dft", "known_error": "In pure non-magnetic metals, plain r²SCAN missed 22 measured heats of solution by 0.13 eV on average and up to 0.5, 32 changes of volume by 0.6 Å³ and up to 3.8, with transition metals' the worst, and 18 bindings with a vacancy by 0.07 eV and up to 0.2, and all three heats at saturation were 0.3 to 0.7 eV too high; no compound was checked."}, "notes": ["One atom of Se took the place of one of N or Zr in a supercell of 54 atoms that repeats every 9.7 Å, and the atoms were relaxed in the fixed cell. Each of two unlike sites was calculated.", "No site between the atoms was calculated. Each relaxation kept its starting symmetry, so a lower form with less would have been missed. Zero-point motion and the entropy of vibrations are left out.", "In a compound the vacancy that binds most strongly may be a rare one, and the commonest may bind much less, or be repelled.", "The remaining notes are on the crystal's structure and ground state.", "A real form can lie above another if it is made at high pressure or temperature. DFT can also misrank two forms, as r²SCAN puts rutile above anatase, and hcp Co above bcc."], "caution": "Some of these results are doubtful; see the notes after them.", "structure": {"cell": {"a": 4.586}, "sites": [["Zr", "4a", 0, 0, 0], ["N", "4b", 0.5, 0.5, 0.5]], "relaxed_in": "r²SCAN", "starting_structure": "a measured one from the Crystallography Open Database"}, "values": {"replaces": "N", "heat_of_solution_from_its_element_eV": 0.99, "chemical_potential_of_the_replaced_atom_for_that_heat_from_its_element_eV": -3.43, "heat_of_solution_at_saturation_eV": 3.66, "change_of_volume_Å3_per_solute_atom": 15.9, "strongest_binding_with_a_neighbouring_vacancy_eV": 1.61, "that_vacancy_is_of": "Zr"}, "ground_state": {"method": "r²SCAN", "program": "dft", "energy_above_hull_meV_per_atom": 16, "magnetic_order": "none"}, "notes_on_the_results": {"notes": ["Its heat of solution on N is 0.99 eV, counted from trigonal Se (space group P3_121). That is for the growth of the host that favours the solute most, with a chemical potential, counted from the element at 0 K, of −3.43 eV for N, in equilibrium with solid Zr₈N₇ from OQMD. It would be 7.04 eV on Zr, in the growth that favours each. At saturation the heat on N is 3.66 eV, with chemical potentials, counted from the elements at 0 K, of −1.74 eV for Se and −2.50 eV for N, in equilibrium with solid ZrSe from the Materials Project. The higher that is, the less dissolves.", "Relaxing moves the nearest atoms: 6 Zr by 0.22 Å outwards on average. By the cell's stress and the host's bulk modulus, each atom of Se would swell the crystal by 15.9 Å³, or 132% of a mean atom's volume. For the fixed cell's strain, 0.21 eV has been taken off its energy there. For so large a misfit, larger cells changed the heats by up to 0.2 eV in our tests. No moment was put on the solute.", "Its binding energy with a vacancy of Zr at 2.29 Å is 1.61 eV, so they attract. There the Se moves 0.53 Å towards the empty site, which is 23% of the way. With other neighbours it is 0.04 eV for N at 3.24 Å. Each is counted from the solute and the vacancy in cells of their own, with every cell corrected for its strain.", "The remaining notes are on the crystal's structure and ground state.", "The crystal lies 16 meV per atom above another structure of this formula, one from our own calculations in space group P6_3/mmc."]}, "run_times": {"this_property": ["Choice of a supercell: 4 s on 16 vCPUs (AMD EPYC).", "r²SCAN single point, 3 runs (2 atoms, 18×18×18 k-mesh): 5 s each on 4 vCPUs (AMD EPYC), summing to 15 s.", "r²SCAN single point, 12 runs: from 11 s (54 atoms, 3×3×3 k-mesh, spin-polarised) to 1.8 min (53 atoms, 6×6×6 k-mesh) on 16 vCPUs (AMD EPYC), summing to 6.4 min.", "r²SCAN relaxation in a fixed cell, 12 runs (3×3×3 k-mesh): from 7 s (54 atoms, 4 steps) to 39 s (53 atoms, 7 steps) on 16 vCPUs, summing to 3.6 min.", "Together these used 2.7 vCPU-hours.", "Its runs, timed or not, include those on the perfect crystal, but not any shared ones behind its elements' energies and its competing phases."]}}